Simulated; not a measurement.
{"material": "A free film of tetragonal (P4₂/nmc) HfO2 with (100) faces, 8 layers of cations thick, at +1.5% biaxial strain, bare", "series": ["A free film of tetragonal (P4₂/nmc) HfO2 with (100) faces, 8 layers of cations thick, bare. What changes is the strain.", "A free film of HfO2 with faces that come from the fluorite cube's {110}, 8 layers of cations thick, at +1.5% biaxial strain, bare. What changes is the phase and its face.", "A free film of a compound in the phase tetragonal (P4₂/nmc) with (100) faces, 8 layers of cations thick, at +1.5% biaxial strain, bare. What changes is the compound."], "method": "Plane-wave PAW DFT in VASP 6.6.1, with static nuclei and a 600 eV cutoff, on a neutral periodic film of Hf16O32 with 14 Å of vacuum and a dipole correction. It was cut from the crystal's r²SCAN+rVV10 structure (indexed on a cell of 3.565, 3.565 and 5.157 Å at 90.0°, 90.0° and 90.0°), with a face of 5.234 × 7.238 Å at 90.0°. Energies are on a 2×1 k-mesh that is shifted off Γ. Levels are on a 2×2 one with Γ, which can miss a band's edge, and so are HSE06's energies, as differences from r²SCAN+rVV10's. One-shot HSE06 is HSE06's energy and levels on r²SCAN+rVV10's orbitals, without self-consistency. There is no vibrational energy, substrate or electrode. The learned potential PET-MAD, with an electrostatic term of ours, relaxed 223 arrangements of a face on 1 cut between the layers of cations, with the inside held, and then 41 whole films. It also relaxed 12 starts made from the forms that like films take at another thickness or strain, in a smaller cell or in a like compound. With steps from PET-MAD, r²SCAN+rVV10 relaxed 7 structures, and this is the lowest. The others ended +0.00, +1.00, +1.11, +1.95, +2.01 and +2.13 eV from it. One that only DFT keeps may have little or no barrier against leaving its phase. No larger cell was searched, and no other phase unless this film or a like one fell into it. Every atom was free, with no symmetry. The other functionals' values are single points on that structure and on its crystal's. Quantum ESPRESSO's are from its version 7.5, on PseudoDojo's norm-conserving files at 90 Ry. By our own marks, a film keeps its phase if at most a twentieth of its middle layers' bonds break, as few are new, and as vectors they lie within 0.3 Å of the crystal's on average, and keep 40% of the differences between their lengths. A bond that moves by over 1.2 Å counts as broken.", "known_errors": ["r²SCAN+rVV10's bare surface energies, as means over Wulff shapes, against 17 measured on oxides, nearly all by calorimetry on powders: 28% off on average (our mark is 25%), and 7 are too large in size; the changes between them are 79% off (mark 50%), and 37 of 49 go the right way. This missed our marks. The measurements disagree too: monoclinic ZrO2 has 3.45 J/m² by its heat of solution (Radha et al., 2009), and 1.93 by that of adsorbing water (Drazin and Castro, 2015).", "r²SCAN+rVV10's shifts of the outer atoms, against 18 from diffraction on TiO2, Al2O3, MgO and ZnO: 64% off on average (our mark is 40%), and 12 are too large in size; 16 of 18 have the right sign. This missed our marks.", "The crystals' ionisation energies in HSE06, one-shot or self-consistent, against 9 from photoemission on oxides and GaN: 7% off on average (our mark is 10%), and 3 are too large in size; the changes between them are 71% off (mark 50%), and 24 of 27 go the right way. This missed our marks.", "A search with twice the effort, from another seed, found a lower form, by over 0.02 J/m², in 0 of 40 bare films that keep their phase. The largest gain was 0.00 J/m², or 0% of their mean surface energy.", "The records give the forms so found, but a film with no such start may have missed as much.", "In PBEsol, Quantum ESPRESSO's energies for each area differ from VASP's by 1.1% on average, in 82 of our bare films.", "On average over the 348 of our bare HfO2 films that had both, one-shot HSE06 differs from self-consistent HSE06 by 0.3% in the energy for each area, +0.05 eV (+0.6%) in the ionisation energy and +0.13 eV (+2.5%) in the gap.", "Another code, our DFT code, with its own PAW files, puts the polar, antipolar and tetragonal crystals' r²SCAN+rVV10 energies over the monoclinic's within 2.1 meV per cation of VASP's, and within 3.5%."], "doubts": ["Some of these results are doubtful; see the notes after them."], "thickness_at_the_crystal's_density_nm": 1.41, "r²SCAN+rVV10_phase": "Of the 96 bonds that its middle has as cut, it has broken 12, and it has made 0 new. As vectors they lie 0.43 Å from the crystal's, and have 116% of the differences between their lengths. The coordination there is 6.2. So it has left its phase, as it was cut. Of the compound's crystals that we calculated, each turned and strained to fit, the nearest to its middle is tetragonal (P4₂/nmc), with the atoms a root-mean-square 0.24 Å off, and the next is cubic P-43m (the rhombohedral R3m phase before any strain), at 0.31 Å. That is no close fit.", "energies": {"about": "The film's energy over that of its crystal under the same strain, for the area of its two faces, so it's their mean.", "excess_energy_J_per_m2": {"r²SCAN+rVV10": 1.639, "r²SCAN": 1.347, "PBEsol": 1.227, "LDA": 1.479, "one-shot HSE06": 1.175, "HSE06": 1.167, "PBEsol in Quantum ESPRESSO": 1.243, "spread_as_percent_of_the_main_value": 29}, "the_compound's_usual_phase": "monoclinic (P2₁/c)", "the_film's_energy_over_that_phase's_crystal_meV_per_cation": {"r²SCAN+rVV10": 626.0, "r²SCAN": 553.0, "PBEsol": 511.6, "LDA": 585.1, "one-shot HSE06": 513.1, "HSE06": 510.1}, "its_own_crystal's_part_of_that_meV_per_cation": {"r²SCAN+rVV10": 141.7, "r²SCAN": 154.8, "PBEsol": 149.1, "LDA": 147.9, "one-shot HSE06": 165.8, "HSE06": 165.1}}, "r²SCAN+rVV10_stress": {"about": "The film's stress beyond its crystal's, as the mean of its two faces. It's positive where a face would shrink, and x is along the cell's first axis.", "excess_stress_N_per_m": {"xx": -7.54, "yy": 10.67, "xy": -0.03}, "the_crystal's_own_GPa": {"xx": 4.87, "yy": 3.96, "xy": 0.04}}, "levels_eV": {"the_top's_vacuum_over_the_bottom's": {"r²SCAN+rVV10": 0.0, "r²SCAN": 0.0, "PBEsol": 0.0, "LDA": 0.0, "HSE06": 0.0}, "about_the_edges": "Against the vacuum beside each face. The film's own edges are its last filled and first empty levels, wherever in the film they lie.", "the_film's_own_edges": {"r²SCAN+rVV10": {"top": {"ionisation_energy": 6.05, "electron_affinity": 1.68}, "bottom": {"ionisation_energy": 6.05, "electron_affinity": 1.68}, "gap": 4.37}, "one-shot HSE06": {"top": {"ionisation_energy": 6.81, "electron_affinity": 1.33}, "bottom": {"ionisation_energy": 6.81, "electron_affinity": 1.33}, "gap": 5.49}, "HSE06": {"top": {"ionisation_energy": 6.75, "electron_affinity": 1.41}, "bottom": {"ionisation_energy": 6.75, "electron_affinity": 1.41}, "gap": 5.34}}}, "r²SCAN+rVV10_structure": {"about": "Coordinations are Hoppe's effective ones, with their weighted bond lengths. An anion's charge is Bader's, with its hydrogens'. A face's anions are those down to 1.2 Å under its outer layer of cations.", "space_group_within_0.05_A": "P2_1/m", "its_cut_leaves_two_like_faces": true, "the_crystal": {"coordination": 6.4, "bond_A": 2.138, "bader_charge_e": 2.67, "anions": ["8 O on 4 cations at 2.23 Å, -1.33 e"]}, "layers_of_cations_from_the_top": {"coordination": [5.5, 6.4, 6.2, 6.3, 6.3, 6.2, 6.4, 5.5], "bond_A": [2.106, 2.128, 2.107, 2.115, 2.115, 2.107, 2.128, 2.106], "bader_charge_e": [2.61, 2.63, 2.64, 2.65, 2.65, 2.64, 2.63, 2.61]}, "spacings_between_them_A": [1.112, 2.484, 1.25, 2.391, 1.25, 2.485, 1.111], "their_changes_from_the_crystal's_percent": [-36.9, 41.0, -29.1, 35.7, -29.1, 41.0, -36.9], "each_face's_anions_and_any_foreign_ones_inside": {"top": ["4 O on 3 cations at 2.15 Å, -1.31 e"], "bottom": ["4 O on 3 cations at 2.15 Å, -1.31 e"]}, "cell_A": [[5.234, 0.0, 0.0], [0.0, 7.238, 0.0], [0.0, 0.0, 26.9]], "fractional_positions": {"O": "0.4669 0.0010 0.7391; 0.4669 0.5010 0.7391; 0.0053 0.0009 0.7369; 0.0053 0.5009 0.7369; 0.5283 0.2509 0.6732; 0.5283 0.7509 0.6732; 0.0056 0.7509 0.6677; 0.0056 0.2509 0.6677; 0.8024 0.0009 0.6043; 0.8024 0.5009 0.6043; 0.2801 0.0009 0.5987; 0.2801 0.5009 0.5987; 0.3714 0.7509 0.5364; 0.3714 0.2509 0.5364; 0.8487 0.7508 0.5321; 0.8487 0.2508 0.5321; 0.6573 0.0009 0.4679; 0.6573 0.5009 0.4679; 0.1346 0.0008 0.4636; 0.1346 0.5008 0.4636; 0.2262 0.7508 0.4013; 0.2262 0.2508 0.4013; 0.7038 0.7508 0.3957; 0.7038 0.2508 0.3957; 0.5004 0.0008 0.3324; 0.5004 0.5008 0.3324; 0.9777 0.5008 0.3268; 0.9777 0.0008 0.3268; 0.5004 0.2508 0.2631; 0.5004 0.7508 0.2631; 0.0388 0.7508 0.2609; 0.0389 0.2508 0.2609", "Hf": "0.2520 0.2509 0.7246; 0.2521 0.7509 0.7246; 0.7392 0.0009 0.6833; 0.7392 0.5009 0.6833; 0.0878 0.7509 0.5909; 0.0878 0.2509 0.5909; 0.5656 0.0009 0.5445; 0.5656 0.5009 0.5445; 0.9406 0.2508 0.4556; 0.9406 0.7508 0.4556; 0.4183 0.0008 0.4091; 0.4183 0.5008 0.4091; 0.7667 0.2508 0.3167; 0.7667 0.7508 0.3167; 0.2538 0.5008 0.2754; 0.2539 0.0008 0.2754"}}, "notes_on_the_results": {"doubts": ["This film has left the phase that it was cut from, so its values are those of what it became, and its energy for each area isn't that phase's surface energy. "]}, "run_times": ["a search of the faces with the learned potential PET-MAD, 2 runs (48 atoms): 200 to 334 s each on 16 vCPUs (AMD EPYC).", "relaxations with the learned potential PET-MAD, 2 runs (48 atoms): 52 to 113 s each on 8 vCPUs (AMD EPYC, Intel Xeon).", "a film's PBEsol single point in Quantum ESPRESSO (48 atoms): 495 s on 16 vCPUs (AMD EPYC).", "a crystal's PBEsol single point in Quantum ESPRESSO, 2 runs (12 atoms): 50 to 69 s each on 8 vCPUs (AMD EPYC, Intel Xeon)."]}